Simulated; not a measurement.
{"formula": "TmNbO4", "space_group": "C2/c", "property": "large polarons", "method": {"name": "r²SCAN, by Fröhlich's model and Feynman's solution of it, from the band masses, the Born charges and the vibrations at Γ", "program": "our DFT code", "known_error": "In our tests on six simple semiconductors and halides, the electrons' coupling lay within 20% of the value that follows from measurements in five (listed by Devreese, arXiv:cond-mat/0004497) and was half of it in CuCl (whose measured phonon we took from memory), and holes, edges of d or f bands and compounds of Pb, Bi or Po weren't tested; none of those tests used our PAW files with 4f in the core."}, "notes": ["With 4f held in the core, the band edges are those of the other electrons, and the real crystal may have a 4f level between them.", "Masses are in electron masses, at the polar phonons' energy from each band edge, and α is the Fröhlich coupling. The model leaves out short-range forces, which can trap a carrier whatever its α.", "Here k is in the reciprocal vectors of the cell that is given.", "The remaining notes are on the crystal's structure and ground state.", "Tm is calculated as trivalent, with its 4f electrons held in the core, so their moment and levels are left out. Its PAW file is pslibrary's, regenerated with an added f projector that was set by agreement with VASP.", "Tm's empty 4f level may really lie below the conduction band, and narrow the gap.", "The gap in r²SCAN is usually too narrow, unless a real 4f level lies inside it."], "values": {"electron_frohlich_coupling": 3.74, "electron_polaron_binding_meV": 270, "electron_polaron_mass_m_e": 5.7, "hole_frohlich_coupling": 3.9, "hole_polaron_binding_meV": 282, "hole_polaron_mass_m_e": 7.5, "mean_longitudinal_polar_phonon_meV": 68}, "structure": {"cell": {"a": 7.015, "b": 10.822, "c": 5.054, "beta": 132.14}, "sites": [["Tm", "4e", 0, 0.1281, 0.25], ["Nb", "4e", 0, 0.6097, 0.25], ["O", "8f", 0.1649, 0.2879, 0.663], ["O", "8f", 0.2499, 0.0322, 0.7934]], "relaxed_in": "r²SCAN", "starting_structure": "a calculated one from the Materials Project"}, "ground_state": {"method": "r²SCAN", "program": "our DFT code", "energy_above_hull_meV_per_atom": 0, "magnetic_order_without_4f_moments": "none"}, "notes_on_the_results": {"notes": ["ε∞ is 4.52 and ε₀ is 19.5, and 1/ε∞ − 1/ε₀, as a mean over directions, is 0.168. The longitudinal polar modes that screen most lie between 32 and 104 meV. One mean stands for them only roughly.", "Electrons, at a point near k = (0.09, 0, 0.4): the conductivity mass is 2.3, and α uses ⟨√m⟩² = 2.4. Summed over the polar modes, α is 3.74, and with a mean phonon of 68 meV the length √(ħ/2mω) is 4.9 Å. The polaron is bound by 270 meV, and its mass is 5.7. By direction and band, the masses run from about 1.5 to 5.5 or more, so one mass stands for them only roughly. So heavy a carrier, with so short a length, may really be a small polaron, which this model doesn't describe. Another valley at the zone-boundary point k = (0, 1, 0), 0.06 eV further from the gap, is left out.", "Holes, at Γ: the conductivity mass is 2.4, and α uses ⟨√m⟩² = 2.6. Summed over the polar modes, α is 3.90, and with a mean phonon of 68 meV the length √(ħ/2mω) is 4.7 Å. The polaron is bound by 282 meV, and its mass is 7.5. With the band's anisotropy, the coupling adds to the polaron's mass, to first order, as α = 4.82 would in a round band. By direction and band, the masses run from about 0.96 to 7.9 or more, so one mass stands for them only roughly. So heavy a carrier, with so short a length, may really be a small polaron, which this model doesn't describe. The band is no ellipsoid, and by a rough estimate its warping could change the polaron's mass by a tenth to a fifth. Another valley at a point near k = (0.33, 1, −0.36), 0.14 eV further from the gap, is left out.", "Each band within 0.12 eV of an edge is calculated out to 0.4 Å⁻¹ from it, and interpolated smoothly between the calculated directions. The conductivity mass is from the carriers' mean squared speed in those bands, by Boltzmann's weights. Their kT is set to two fifths of the phonons' energy, so that a parabolic band's current would be carried at that energy.", "For the coupling and the range of masses, a band is taken as a parabola in each direction, which understates α and the polaron's mass where it flattens further out. Where it doesn't reach the phonons' energy, the parabola is fitted where it comes nearest to that, and is rough. In the coupling, a split-off band counts by its Boltzmann factor at 300 K, or is left out if it's over 0.04 eV away and flat in some direction. A polaron's mass is the conductivity mass times the factor that Feynman's whole solution gives for the ellipsoid that best fits its band."]}, "run_times": {"this_property": ["Our DFT code, r²SCAN DFPT Γ-point phonons, permittivity and Born charges with their ground state (12 atoms, 75 k-points, 144-point k-mesh for the field's response in a reduced basis, 768-point k-mesh for the sum of the electric susceptibility): 3.4 min on 16 vCPUs (AMD EPYC).", "Our DFT code, r²SCAN single point with band energies (12 atoms, 75 k-points, bands at 197 k-points): 13 s on 16 vCPUs (AMD EPYC).", "Our DFT code, r²SCAN single point with band energies, 8 runs (12 atoms, 75 k-points): from 7 s (bands at 1 k-point) to 16 s (bands at 105 k-points) on 4 vCPUs (AMD EPYC), summing to 73 s.", "Together these used 62 vCPU-minutes."]}}